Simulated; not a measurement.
{"formula": "Ba2UO3N", "space_group": "Immm", "property": "magnetic ground state among collinear orders", "method": {"name": "r²SCAN", "program": "dft", "known_error": "On compounds of Ce, Yb and the actinides in our tests, it told rightly whether a magnet has a net moment or is an antiferromagnet in 29 of 41, and gave moments to 30 of 43 that have no magnetic order. Its competing phases and elements may have used any of our builds. Put on one zero, their energies agreed within 0.13 meV per atom in nine of ten, but about one magnetic run in fifty ended in another state."}, "notes": ["The moments are spins alone, and a site's is that within a sphere whose radius is about 0.4 of its atom's shortest bond.", "The values with spin–orbit coupling rest on a further run, with no atom moved and the spins started along c. All the others leave it out. A small change in an actinide's spin doesn't show that the coupling matters little.", "A partly filled 5f shell has several states in r²SCAN, and a calculation can end in one that is up to 0.1 eV per atom above the lowest, with another gap and another ranking of the magnetic orders.", "The moments on uranium are the spins alone, without the orbital moment, which opposes the spin and is usually as large or larger. The real moments on uranium, and their order, may be quite different, or they may vanish.", "r²SCAN puts the filled 5f levels of uranium too high and the empty ones too low, so the real gap may be much wider than r²SCAN's, as it was by 1.5 to 2 eV in our tests of three dioxides.", "With spin–orbit coupling a gap in r²SCAN is usually too narrow, so it needn't be nearer the real one than the gap without."], "caution": "Some of these results are doubtful; see the notes after them.", "structure": {"cell": {"a": 4.31, "b": 4.426, "c": 13.584}, "sites": [["Ba", "4i", 0, 0, 0.353], ["U", "2a", 0, 0, 0], ["O", "2d", 0.5, 0, 0.5], ["O", "4i", 0, 0, 0.1616], ["N", "2b", 0, 0.5, 0.5]], "relaxed_in": "r²SCAN", "starting_structure": "a calculated one, made by putting other elements into a structure from the Materials Project or the Crystallography Open Database and relaxing it with the learned potential PET-OMat"}, "values": {"magnetic_order": "antiferromagnetic", "kind_of_order_is_decided_in_this_method": true, "net_moment_μB_per_formula_unit": 0.0, "site_moments_μB": {"U": [0.93, -0.93]}, "with_spin_orbit": {"sizes_of_spin_moments_μB": {"U": 0.87}}, "without_it_on_the_same_k_points": {"sizes_of_spin_moments_μB": {"U": 0.93}}, "list_of_orders": [{"order": "the ground state's order (spins opposed in all of the U–U pairs at 4.31 Å, all at 4.43 Å and half at 7.46 Å)", "energy_meV_per_magnetic_atom": -19.2}, {"order": "spins opposed in all of the U–U pairs at 4.31 Å, none at 4.43 Å and half at 7.46 Å", "energy_meV_per_magnetic_atom": -16.9}, {"order": "spins opposed in none of the U–U pairs at 4.31 Å, all at 4.43 Å and half at 7.46 Å", "energy_meV_per_magnetic_atom": -2.2}, {"order": "parallel spins", "energy_meV_per_magnetic_atom": 0}]}, "ground_state": {"method": "r²SCAN", "program": "dft", "energy_above_hull_meV_per_atom": 0}, "notes_on_the_results": {"notes": ["By their coarse meshes of k-points, the list's energies can be several meV off.", "Spins are opposed in all of the U–U pairs at 4.31 Å and in all at 4.43 Å. The spins form alternating (110) layers, 3.1 Å apart. The pairs that O or N bridges at over 140° are U–N–U at 4.31 Å (180°), all opposed; and U–O–U at 4.43 Å (180°), all opposed.", "This is the lowest state found from six collinear starts. The list's distances and energies, per U, are from rougher runs with fewer k-points, on the structure relaxed from parallel spins. With the full k-points, and relaxed only where that promised a gain, this state lies 19.2 meV per U below parallel spins. Relaxing this order promised next to no gain, so its structure is the one to which the parallel start relaxed. The list leaves out further states, from 0.0 up."]}}